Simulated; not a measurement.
{"series": "the reactions of one O vacancy (at O236, a vacancy of O) in a stack of amorphous HfO₂ on amorphous InGaZn₄O₇, by the reagent", "what_changes": "the reagent", "about": "These values are gathered from the members' own records, and the series may have further members that aren't given here. A pair of members is compared in the methods that have both. The methods disagree on it if two put it in opposite orders, each by more than any stated margin, and it's otherwise too close to tell if one is within that margin. Signs are counted likewise. A percentage is null where the mean size is within the margin. Agreement between methods doesn't show that they're right.", "quantities": [{"quantity": "the barrier from the start, in eV", "methods_and_checks": [{"for": ["H that leaves", "a proton that strips its H"], "about": "Plane-wave PAW DFT, with waves that fade out about a cutoff of 510 eV and end at 561, the one k-point (¼, ¼, ¼) and 0.01 eV of Gaussian smearing. A learned potential proposed each route, and r²SCAN and HSE06 each relaxed its ends and its elastic band, unless a member's note says otherwise. The other hybrids are single points on HSE06's path, and the other functionals on r²SCAN's. Each member has its own lowest route, so the partner atoms can differ, as well as what the series changes. A route has a start and an end. Each is this route's own local minimum, with the reactants or the products side by side, and their lowest form can lie well under it. Against 10 measured activation energies of H₂'s reaction with dangling bonds and of the H's loss, with zero-point terms, HSE06 was 0.35 eV off on average (16% of their size). That missed our marks, but beat predicting no change between like cases. The others' mean misses were: HISS 0.36 eV (17%), r²SCAN 0.39 eV (18%). At the Si and Ge of a channel, its barriers counted from H₂ in the gas were on average 0.33 eV too low (21%), and its energies to free an H atom 0.48 eV too high (18%). Some of the measured barriers count from H₂ dissolved in the oxide, which could move that first error by 0.1 eV (6%) either way. Those are all in Si, SiGe, SiC or SiO₂, and no other material's, passivant's or step's energy was checked."}, {"for": ["H₂"], "about": "Plane-wave PAW DFT, with waves that fade out about a cutoff of 510 eV and end at 561, the one k-point (¼, ¼, ¼) and 0.01 eV of Gaussian smearing. A learned potential proposed each route, and r²SCAN and HSE06 each relaxed its ends and its elastic band, unless a member's note says otherwise. The other hybrids are single points on HSE06's path, and the other functionals on r²SCAN's. Each member has its own lowest route, so the partner atoms can differ, as well as what the series changes. A route has a start and an end. Each is this route's own local minimum, with the reactants or the products side by side, and their lowest form can lie well under it. A site alone was relaxed once from the clean stack's structure, with no search for lower forms. Against 10 measured activation energies of H₂'s reaction with dangling bonds and of the H's loss, with zero-point terms, HSE06 was 0.35 eV off on average (16% of their size). That missed our marks, but beat predicting no change between like cases. The others' mean misses were: HISS 0.36 eV (17%), r²SCAN 0.39 eV (18%). At the Si and Ge of a channel, its barriers counted from H₂ in the gas were on average 0.33 eV too low (21%), and its energies to free an H atom 0.48 eV too high (18%). Some of the measured barriers count from H₂ dissolved in the oxide, which could move that first error by 0.1 eV (6%) either way. Those are all in Si, SiGe, SiC or SiO₂, and no other material's, passivant's or step's energy was checked."}], "members": [{"member": "H that leaves", "note": "The step is H in the O vacancy → the vacancy + H on a nearby anion, in a cell of charge +1. In HSE06 O131 has left its own site at the end, and lies 0.3 Å from the vacancy's. So the vacancy has moved, and the energies that use the end include that move. In r²SCAN another route's end, with the products placed otherwise, lies 0.33 eV under this one's, so the barrier from there is that much higher. The two paths differ in whether Hf181–O251 changes, so some of the functionals' spread may come from that.", "HSE06": 2.22, "HISS": 2.49, "r²SCAN": 2.06}, {"member": "H₂", "note": "The step is the O vacancy + H₂ → 2 H on its cations. In HSE06 the path from the start has to climb at least 1.51 eV out of a well past the top, which is more than its barrier. So no rate is given that way. In HSE06 the path passes a well of at least 1.51 eV, so it is more than one step, and only one of its tops was climbed. In r²SCAN the path passes a well of at least 0.36 eV, so it is more than one step, and only one of its tops was climbed. The two paths differ in whether Zn24–O78 and Hf164–O233 change, so some of the functionals' spread may come from that.", "HSE06": 0.41, "HISS": 0.48, "r²SCAN": 0.39, "r²SCAN+rVV10": 0.4, "RPBE": 0.27}, {"member": "a proton that strips its H", "note": "The step is H in the O vacancy + H on a nearby anion → the vacancy + H₂, in a cell of charge +2. In HSE06 O131 has left its own site at the end, and lies 0.2 Å from the vacancy's. So the vacancy has moved, and the energies that use the end include that move. In HSE06 an atom over 5 Å away moves by over 0.4 Å between the ends, so the energies may include a change in the stack itself. The two paths differ in whether O135–Hf166 changes, so some of the functionals' spread may come from that.", "HSE06": 1.02, "HISS": 1.14, "r²SCAN": 0.93}], "agreement": {"margin": 0.05, "all methods": {"on_each_member's_sign": {"agree": 3, "disagree": 0}, "on_each_pair's_order": {"agree": 3, "disagree": 0}}, "HISS against HSE06": {"on_each_member's_sign": {"agree": 3, "disagree": 0}, "on_each_pair's_order": {"agree": 3, "disagree": 0}, "mean_difference": 0.153, "mean_absolute_difference_as_percent_of_the_mean_size": 12.6, "mean_absolute_difference_in_changes_between_members_as_percent_of_their_mean_size": 11.0}, "r²SCAN against HSE06": {"on_each_member's_sign": {"agree": 3, "disagree": 0}, "on_each_pair's_order": {"agree": 3, "disagree": 0}, "mean_difference": -0.09, "mean_absolute_difference_as_percent_of_the_mean_size": 7.4, "mean_absolute_difference_in_changes_between_members_as_percent_of_their_mean_size": 7.7}}}, {"quantity": "the reverse barrier, in eV", "methods_and_checks": [{"for": ["H₂"], "about": "Plane-wave PAW DFT, with waves that fade out about a cutoff of 510 eV and end at 561, the one k-point (¼, ¼, ¼) and 0.01 eV of Gaussian smearing. A learned potential proposed each route, and r²SCAN and HSE06 each relaxed its ends and its elastic band, unless a member's note says otherwise. The other hybrids are single points on HSE06's path, and the other functionals on r²SCAN's. Each member has its own lowest route, so the partner atoms can differ, as well as what the series changes. A route has a start and an end. Each is this route's own local minimum, with the reactants or the products side by side, and their lowest form can lie well under it. A site alone was relaxed once from the clean stack's structure, with no search for lower forms. Against 10 measured activation energies of H₂'s reaction with dangling bonds and of the H's loss, with zero-point terms, HSE06 was 0.35 eV off on average (16% of their size). That missed our marks, but beat predicting no change between like cases. The others' mean misses were: HISS 0.36 eV (17%), r²SCAN 0.39 eV (18%). At the Si and Ge of a channel, its barriers counted from H₂ in the gas were on average 0.33 eV too low (21%), and its energies to free an H atom 0.48 eV too high (18%). Some of the measured barriers count from H₂ dissolved in the oxide, which could move that first error by 0.1 eV (6%) either way. Those are all in Si, SiGe, SiC or SiO₂, and no other material's, passivant's or step's energy was checked."}, {"for": ["a proton that strips its H"], "about": "Plane-wave PAW DFT, with waves that fade out about a cutoff of 510 eV and end at 561, the one k-point (¼, ¼, ¼) and 0.01 eV of Gaussian smearing. A learned potential proposed each route, and r²SCAN and HSE06 each relaxed its ends and its elastic band, unless a member's note says otherwise. The other hybrids are single points on HSE06's path, and the other functionals on r²SCAN's. Each member has its own lowest route, so the partner atoms can differ, as well as what the series changes. A route has a start and an end. Each is this route's own local minimum, with the reactants or the products side by side, and their lowest form can lie well under it. Against 10 measured activation energies of H₂'s reaction with dangling bonds and of the H's loss, with zero-point terms, HSE06 was 0.35 eV off on average (16% of their size). That missed our marks, but beat predicting no change between like cases. The others' mean misses were: HISS 0.36 eV (17%), r²SCAN 0.39 eV (18%). At the Si and Ge of a channel, its barriers counted from H₂ in the gas were on average 0.33 eV too low (21%), and its energies to free an H atom 0.48 eV too high (18%). Some of the measured barriers count from H₂ dissolved in the oxide, which could move that first error by 0.1 eV (6%) either way. Those are all in Si, SiGe, SiC or SiO₂, and no other material's, passivant's or step's energy was checked."}], "members": [{"member": "H₂", "note": "The step is the O vacancy + H₂ → 2 H on its cations. In HSE06 the path from the start has to climb at least 1.51 eV out of a well past the top, which is more than its barrier. So no rate is given that way. In HSE06 the path passes a well of at least 1.51 eV, so it is more than one step, and only one of its tops was climbed. In r²SCAN the path passes a well of at least 0.36 eV, so it is more than one step, and only one of its tops was climbed. The two paths differ in whether Zn24–O78 and Hf164–O233 change, so some of the functionals' spread may come from that.", "HSE06": 1.98, "HISS": 2.23, "r²SCAN": 1.93, "r²SCAN+rVV10": 1.9, "RPBE": 1.5}, {"member": "a proton that strips its H", "note": "The step is H in the O vacancy + H on a nearby anion → the vacancy + H₂, in a cell of charge +2. In HSE06 O131 has left its own site at the end, and lies 0.2 Å from the vacancy's. So the vacancy has moved, and the energies that use the end include that move. In HSE06 an atom over 5 Å away moves by over 0.4 Å between the ends, so the energies may include a change in the stack itself. The two paths differ in whether O135–Hf166 changes, so some of the functionals' spread may come from that.", "HSE06": 1.2, "HISS": 1.4, "r²SCAN": 1.17}], "agreement": {"margin": 0.05, "all methods": {"on_each_member's_sign": {"agree": 2, "disagree": 0}, "on_each_pair's_order": {"agree": 1, "disagree": 0}}, "HISS against HSE06": {"on_each_member's_sign": {"agree": 2, "disagree": 0}, "on_each_pair's_order": {"agree": 1, "disagree": 0}, "mean_difference": 0.225, "mean_absolute_difference_as_percent_of_the_mean_size": 14.2, "mean_absolute_difference_in_changes_between_members_as_percent_of_their_mean_size": 6.4}, "r²SCAN against HSE06": {"on_each_member's_sign": {"agree": 2, "disagree": 0}, "on_each_pair's_order": {"agree": 1, "disagree": 0}, "mean_difference": -0.04, "mean_absolute_difference_as_percent_of_the_mean_size": 2.5, "mean_absolute_difference_in_changes_between_members_as_percent_of_their_mean_size": 2.6}}}, {"quantity": "the reaction energy, in eV", "methods_and_checks": [{"for": ["H₂"], "about": "Plane-wave PAW DFT, with waves that fade out about a cutoff of 510 eV and end at 561, the one k-point (¼, ¼, ¼) and 0.01 eV of Gaussian smearing. A learned potential proposed each route, and r²SCAN and HSE06 each relaxed its ends and its elastic band, unless a member's note says otherwise. The other hybrids are single points on HSE06's path, and the other functionals on r²SCAN's. Each member has its own lowest route, so the partner atoms can differ, as well as what the series changes. A route has a start and an end. Each is this route's own local minimum, with the reactants or the products side by side, and their lowest form can lie well under it. A site alone was relaxed once from the clean stack's structure, with no search for lower forms. Against 10 measured activation energies of H₂'s reaction with dangling bonds and of the H's loss, with zero-point terms, HSE06 was 0.35 eV off on average (16% of their size). That missed our marks, but beat predicting no change between like cases. The others' mean misses were: HISS 0.36 eV (17%), r²SCAN 0.39 eV (18%). At the Si and Ge of a channel, its barriers counted from H₂ in the gas were on average 0.33 eV too low (21%), and its energies to free an H atom 0.48 eV too high (18%). Some of the measured barriers count from H₂ dissolved in the oxide, which could move that first error by 0.1 eV (6%) either way. Those are all in Si, SiGe, SiC or SiO₂, and no other material's, passivant's or step's energy was checked."}, {"for": ["a proton that strips its H"], "about": "Plane-wave PAW DFT, with waves that fade out about a cutoff of 510 eV and end at 561, the one k-point (¼, ¼, ¼) and 0.01 eV of Gaussian smearing. A learned potential proposed each route, and r²SCAN and HSE06 each relaxed its ends and its elastic band, unless a member's note says otherwise. The other hybrids are single points on HSE06's path, and the other functionals on r²SCAN's. Each member has its own lowest route, so the partner atoms can differ, as well as what the series changes. A route has a start and an end. Each is this route's own local minimum, with the reactants or the products side by side, and their lowest form can lie well under it. Against 10 measured activation energies of H₂'s reaction with dangling bonds and of the H's loss, with zero-point terms, HSE06 was 0.35 eV off on average (16% of their size). That missed our marks, but beat predicting no change between like cases. The others' mean misses were: HISS 0.36 eV (17%), r²SCAN 0.39 eV (18%). At the Si and Ge of a channel, its barriers counted from H₂ in the gas were on average 0.33 eV too low (21%), and its energies to free an H atom 0.48 eV too high (18%). Some of the measured barriers count from H₂ dissolved in the oxide, which could move that first error by 0.1 eV (6%) either way. Those are all in Si, SiGe, SiC or SiO₂, and no other material's, passivant's or step's energy was checked."}], "members": [{"member": "H₂", "note": "The step is the O vacancy + H₂ → 2 H on its cations. In HSE06 the path from the start has to climb at least 1.51 eV out of a well past the top, which is more than its barrier. So no rate is given that way. In HSE06 the path passes a well of at least 1.51 eV, so it is more than one step, and only one of its tops was climbed. In r²SCAN the path passes a well of at least 0.36 eV, so it is more than one step, and only one of its tops was climbed. The two paths differ in whether Zn24–O78 and Hf164–O233 change, so some of the functionals' spread may come from that.", "HSE06": -1.57, "HISS": -1.75, "r²SCAN": -1.54, "r²SCAN+rVV10": -1.5, "RPBE": -1.22}, {"member": "a proton that strips its H", "note": "The step is H in the O vacancy + H on a nearby anion → the vacancy + H₂, in a cell of charge +2. In HSE06 O131 has left its own site at the end, and lies 0.2 Å from the vacancy's. So the vacancy has moved, and the energies that use the end include that move. In HSE06 an atom over 5 Å away moves by over 0.4 Å between the ends, so the energies may include a change in the stack itself. The two paths differ in whether O135–Hf166 changes, so some of the functionals' spread may come from that."}]}]}